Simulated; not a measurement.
{"formula": "SrPtO3", "space_group": "Cmcm", "property": "electronic permittivity and Born charges", "method": {"name": "HSE06 perturbation theory, with the ions held, on the structure from r²SCAN", "program": "dft", "known_error": "In our tests of HSE06 on 19 crystals without moments, the electronic permittivity was typically 2% from the measured one, and at worst 35% too low."}, "notes": ["The indices and the reflectance, at normal incidence, hold well below the gap and above the vibrations, and the polarisability is by Clausius and Mossotti's relation. A single permittivity is a mean over directions, and the single index and the reflectance follow from the mean electronic permittivity. The principal indices are listed lowest first, and the birefringence is their spread.", "Tensors have x along a and y in the plane of a and b, and a Born tensor is that of the atom at its site's listed position, with a row for each direction of the field. An element's sites are numbered in the structure's order.", "The structure's stability wasn't tested in HSE06.", "The values leave out spin–orbit coupling.", "The remaining notes are on the crystal's structure and ground state.", "In our tests on compounds of Rh, Ir, Pd, Pt or Au with oxygen or a halogen, the gap in r²SCAN was typically 30 to 50% narrower than HSE06's, which may itself be too wide."], "caution": "Some of these results are doubtful; see the notes after them.", "values": {"electronic_permittivity": 5.78, "refractive_index": 2.4, "principal_refractive_indices": [2.084, 2.522, 2.577], "birefringence": 0.493, "reflectance_below_the_gap": 0.17, "electronic_polarisability_Å3_per_formula_unit": 9.14, "electronic_permittivity_tensor": [[6.64, 0, 0], [0, 4.34, 0], [0, 0, 6.36]], "born_charges_e": [{"site": "Sr", "mean": 2.73, "tensor": [[2.34, 0, 0], [0, 3.46, 0], [0, 0, 2.39]]}, {"site": "Pt", "mean": 3.26, "tensor": [[5.16, 0, 0], [0, 1.16, -0.54], [0, -1.6, 3.45]]}, {"site": "O1", "mean": -1.98, "tensor": [[-1.04, 0, 0], [0, -1.18, 0], [0, 0, -3.72]]}, {"site": "O2", "mean": -2.0, "tensor": [[-3.23, 0, 0], [0, -1.72, 0.25], [0, 0.26, -1.06]]}]}, "structure": {"cell": {"a": 3.206, "b": 10.28, "c": 7.56}, "sites": [["Sr", "4c", 0, 0.2483, 0.25], ["Pt", "4a", 0, 0, 0], ["O", "4c", 0, 0.9275, 0.25], ["O", "8f", 0, 0.3786, 0.5436]], "relaxed_in": "r²SCAN", "starting_structure": "a calculated one from the Open Quantum Materials Database"}, "ground_state": {"method": "r²SCAN", "program": "dft", "energy_above_hull_meV_per_atom": 0, "magnetic_order": "none"}, "notes_on_the_results": {"notes": ["Where the gap without exact exchange is narrow or closed, as it is here, HSE06's electronic permittivity can be far off."]}, "run_times": {"this_property": ["HSE06 single point (10 atoms, 81 k-points): 11 s on 16 vCPUs (AMD EPYC).", "HSE06 DFPT permittivity and Born charges with their ground state (10 atoms, 81 k-points, further k-points of its own for the field's response): 49 s on 16 vCPUs (AMD EPYC).", "Together these used 16 vCPU-minutes."]}}